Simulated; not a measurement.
{"material": "Sn(100) on AlF₃(10−10) (rhombohedral trifluoride structure)", "family": "metal films on oxides and halides", "design": {"metal": "Sn(100)", "substrate": "AlF3(10-10)"}, "interface": "Sn(100) on AlF₃(10−10) (rhombohedral trifluoride structure)", "metal_structure": "β-tin", "model": "A clean film on a clean face, at 0 K. It is strained to a common cell with at least six of its atoms to a layer, and never to a smaller one or a multiple of that, even where the two lattices match, so it usually meets the face at many different sites. The work of adhesion is the work to part them, or twice the metal's surface energy if that is less. The contact angle follows from it by the Young–Dupré equation.", "method": "r²SCAN+rVV10 with PAW at 450 eV, in the DFT code. The learned potential PET-MAD searched for the face's reconstruction and the film's placing, and DFT relaxed the lowest that it found, with the ceramic's lower half held and the film's outer layers rigid. There is no dipole correction. Each material's crystal and surface energy, and an insulator's band edges, were calculated once beforehand, and aren't among this design's timed runs.", "check_against_measurements": {"summary": "The work of adhesion was compared with published wetting, mostly read at second hand (Harding 1970, Ogino 1973, Li 1992, Gladkikh 2015, and others). Nearly all is of liquid drops, whose works were divided by 0.78, the median ratio of the liquids' measured tensions to the calculated surface energies. On 46 pairs, changes were 0.73 J/m² off, against 0.84 for predicting none, but changes of substrate alone were no better than predicting none, and Fe, Co and Ni on silica came out about 1 J/m² too low. So the least change is supported only for a change of metal. A single contact angle, fitted to all pairs, does better, at 0.60. Pairs that reacted in the laboratory were left out, though some are allowed here, such as Ti on MgO. The angle was not scored, and the height and the barrier are unchecked. Three pairs that were found later, on Y₂O₃ and BaTiO₃, were missed by 0.4 to 0.6 J/m², and leave those figures nearly as they are. Only 16 of the listed crystals were compared, so the rest are unchecked, as are films of Sb, Bi and compounds.", "properties": {"work of adhesion": {"bar": "missed, with an error in a change of 0.73 J/m² where at most 0.45 was allowed, and 73% of signs right where 80% were needed", "least_change_taken_as_resolved": "0.8 J/m²"}}, "failed": {"a work of adhesion's change between two substrates": "an error in a change of 0.68 J/m², against a bar of 0.45 and 0.60 for predicting no change"}}, "known_limit": "The work to part is the strained film's, while the metal's surface energy is the unstrained one. The contact angle, the cap on the work of adhesion and any interface energy therefore mix the two, and may be biased where the strain changes the film's area by over 5%, as it does in this cell. The size of that bias wasn't calculated.", "work_of_adhesion_J_per_m2": 0.15, "work_to_part_J_per_m2": 0.15, "work_to_part_before_sides_relax_J_per_m2": 0.15, "work_to_part_by_PET_MAD_J_per_m2": 0.13, "given_back_as_sides_relax_J_per_m2": {"film": 0.0, "ceramic": 0.0}, "contact_angle_degrees": 139, "metal_surface_energy_J_per_m2": 0.59, "ceramic_surface_energy_mean_of_both_faces_J_per_m2": 1.28, "first_layer_above_highest_ceramic_atom_angstrom": 2.92, "first_layer_to_nearest_ceramic_atom": {"Sn–F": {"least_angstrom": 3.19, "mean_angstrom": 3.65, "film_atoms": 12, "film_atoms_near_the_least": 4, "near_means_within_angstrom": 0.35}, "Sn–Al": {"least_angstrom": 4.34, "mean_angstrom": 4.89, "film_atoms": 12, "film_atoms_near_the_least": 6, "near_means_within_angstrom": 0.35}}, "in_the_top_angstrom_of_a_cell_of_the_bare_face": "2 F", "area_angstrom2": 120.0, "film_principal_strains": [0.0645, 0.0146], "angle_as_laid_between_film_shortest_in_plane_bond_and_face_shortest_repeat_degrees": 75.6, "k_mesh": [3, 2, 1], "electron_barrier_with_HSE06_edges_eV": 1.85, "ceramic_HSE06_gap_on_its_mesh_eV": 10.71, "barrier_range_over_the_middle_atoms_eV": 0.55, "barrier_definition": "The bulk's HSE06 conduction edge, lined up on the electrostatic potential at the slab's middle atoms, less the slab's r²SCAN+rVV10 Fermi level. The range is the span of those atoms' line-ups. That span is between single sites of a thin, relaxed slab, and isn't the mean's error. In 173 test designs the innermost atoms alone moved the mean by at most about 0.25 eV.", "bulk_HSE06_and_r2SCAN_edges_seconds_on_16_CPUs": 45, "crystals": ["AlF₃ is indexed in R-3c, with a = 4.802 Å, c = 12.491 Å, as DFT relaxed it. It started from the Crystallography Open Database's entry 1000467, which PET-MAD relaxed first."], "structure_relaxed_by_PET_MAD": {"cell_angstrom": [[-3.446, 8.964, 0.0], [-11.66, -4.482, 0.0], [0.0, 0.0, 31.722]], "elements": ["F", "F", "F", "F", "F", "F", "Al", "Al", "Al", "Al", "F", "F", "F", "F", "F", "F", "F", "F", "F", "F", "F", "F", "Al", "Al", "Al", "Al", "F", "F", "F", "F", "F", "F", "F", "F", "F", "F", "F", "F", "Al", "Al", "Al", "Al", "F", "F", "F", "F", "F", "F", "F", "F", "F", "F", "F", "F", "Al", "Al", "Al", "Al", "F", "F", "F", "F", "F", "F", "F", "F", "F", "F", "F", "F", "Al", "Al", "Al", "Al", "F", "F", "F", "F", "F", "F", "F", "F", "F", "F", "F", "F", "Al", "Al", "Al", "Al", "F", "F", "F", "F", "F", "F", "Sn", "Sn", "Sn", "Sn", "Sn", "Sn", "Sn", "Sn", "Sn", "Sn", "Sn", "Sn", "Sn", "Sn", "Sn", "Sn", "Sn", "Sn", "Sn", "Sn", "Sn", "Sn", "Sn", "Sn", "Sn", "Sn", "Sn", "Sn", "Sn", "Sn", "Sn", "Sn", "Sn", "Sn", "Sn", "Sn", "Sn", "Sn", "Sn", "Sn", "Sn", "Sn", "Sn", "Sn", "Sn", "Sn", "Sn", "Sn"], "positions_angstrom": [[-9.545, -3.097, 5.5], [-11.268, 1.384, 5.5], [-5.054, 2.615, 5.503], [-6.777, 7.097, 5.503], [-7.877, 0.176, 6.797], [-9.6, 4.658, 6.797], [-4.026, -1.445, 6.904], [-5.748, 3.037, 6.904], [-13.231, 5.096, 6.903], [-11.508, 0.614, 6.903], [-1.625, 1.316, 6.797], [-3.348, 5.798, 6.797], [-11.884, -1.04, 6.922], [-13.607, 3.442, 6.922], [-5.413, -0.468, 6.921], [-7.136, 4.014, 6.921], [-6.192, 1.727, 7.905], [-7.915, 6.209, 7.905], [-10.993, -3.19, 7.902], [-12.716, 1.292, 7.902], [-3.051, -0.632, 8.058], [-4.774, 3.85, 8.058], [-0.953, 2.166, 8.077], [-2.676, 6.648, 8.077], [-6.809, -0.006, 8.078], [-8.532, 4.475, 8.078], [-10.241, 0.665, 8.059], [-11.964, 5.147, 8.059], [-7.124, -1.751, 8.369], [-8.847, 2.731, 8.369], [-2.355, 3.25, 8.37], [-4.078, 7.732, 8.37], [-1.512, 0.986, 9.309], [-3.235, 5.468, 9.309], [-8.015, 0.495, 9.309], [-9.738, 4.977, 9.309], [-11.724, -1.414, 9.477], [-13.446, 3.068, 9.477], [-7.773, -2.988, 9.477], [-9.496, 1.494, 9.477], [-1.943, -0.747, 9.477], [-3.666, 3.735, 9.477], [-5.545, -0.08, 9.477], [-7.268, 4.402, 9.477], [-4.12, 2.014, 9.749], [-5.842, 6.496, 9.749], [-9.263, -2.014, 9.749], [-10.985, 2.468, 9.749], [-10.148, 0.209, 10.607], [-11.872, 4.693, 10.608], [-3.288, -0.228, 10.607], [-5.011, 4.251, 10.607], [-7.015, -2.143, 10.945], [-8.741, 2.332, 10.952], [-4.802, 0.74, 10.822], [-6.524, 5.221, 10.822], [-10.623, -1.523, 10.822], [-12.346, 2.96, 10.823], [-2.54, 3.621, 10.948], [-4.27, 8.104, 10.954], [-11.035, -3.254, 11.052], [-12.744, 1.228, 11.049], [-6.267, 1.75, 11.05], [-7.981, 6.242, 11.044], [-5.423, -0.473, 12.0], [-7.149, 4.007, 11.997], [-11.898, -1.04, 11.999], [-13.625, 3.444, 11.996], [-4.067, 1.6, 12.262], [-5.785, 6.073, 12.265], [-11.575, -4.427, 12.292], [-13.29, 0.056, 12.288], [-9.171, 6.744, 12.283], [-7.454, 2.261, 12.29], [-9.504, -1.666, 12.265], [-11.23, 2.825, 12.27], [-8.063, 0.515, 12.473], [-9.767, 4.994, 12.434], [-1.54, 0.939, 12.484], [-3.246, 5.438, 12.444], [-2.391, 3.281, 13.486], [-4.111, 7.751, 13.49], [-7.134, -1.796, 13.486], [-8.863, 2.697, 13.491], [-10.911, -3.606, 13.614], [-12.63, 0.874, 13.614], [-8.533, -0.836, 13.387], [-10.252, 3.67, 13.374], [-2.796, 1.634, 13.391], [-4.498, 6.101, 13.375], [-6.411, 2.097, 13.612], [-8.134, 6.575, 13.61], [-3.082, 0.902, 14.831], [-4.751, 5.325, 14.797], [-9.232, -0.464, 14.822], [-10.955, 4.097, 14.792], [-11.178, 6.8, 17.723], [-17.008, 4.547, 17.72], [-10.034, 3.814, 17.718], [-15.871, 1.585, 17.714], [-12.341, 9.818, 17.713], [-18.165, 7.575, 17.719], [-14.104, 5.71, 17.636], [-8.272, 7.947, 17.634], [-12.953, 2.71, 17.686], [-7.125, 4.955, 17.69], [-15.245, 8.688, 17.636], [-9.416, 10.925, 17.637], [-14.718, 7.31, 20.352], [-8.888, 9.552, 20.351], [-13.57, 4.333, 20.363], [-7.742, 6.575, 20.364], [-12.414, 1.325, 20.374], [-6.584, 3.566, 20.375], [-11.714, 8.198, 20.396], [-17.542, 5.958, 20.396], [-10.56, 5.208, 20.406], [-16.389, 2.966, 20.409], [-12.855, 11.185, 20.408], [-18.69, 8.948, 20.404], [-11.328, 7.196, 23.288], [-17.158, 4.956, 23.288], [-10.179, 4.209, 23.288], [-16.009, 1.968, 23.288], [-12.476, 10.184, 23.288], [-18.306, 7.943, 23.288], [-13.956, 5.329, 23.288], [-8.126, 7.57, 23.288], [-12.807, 2.341, 23.288], [-6.977, 4.582, 23.288], [-15.104, 8.317, 23.288], [-9.274, 10.558, 23.288], [-14.817, 7.57, 26.222], [-8.987, 9.811, 26.222], [-13.668, 4.582, 26.222], [-7.839, 6.823, 26.222], [-12.52, 1.594, 26.222], [-6.69, 3.835, 26.222], [-11.615, 7.943, 26.222], [-17.445, 5.702, 26.222], [-10.466, 4.955, 26.222], [-16.296, 2.714, 26.222], [-12.764, 10.931, 26.222], [-18.593, 8.69, 26.222]]}, "structure_relaxed_by_DFT": {"cell_angstrom": [[-3.446, 8.964, 0.0], [-11.66, -4.482, 0.0], [0.0, 0.0, 31.722]], "elements": ["F", "F", "F", "F", "F", "F", "Al", "Al", "Al", "Al", "F", "F", "F", "F", "F", "F", "F", "F", "F", "F", "F", "F", "Al", "Al", "Al", "Al", "F", "F", "F", "F", "F", "F", "F", "F", "F", "F", "F", "F", "Al", "Al", "Al", "Al", "F", "F", "F", "F", "F", "F", "F", "F", "F", "F", "F", "F", "Al", "Al", "Al", "Al", "F", "F", "F", "F", "F", "F", "F", "F", "F", "F", "F", "F", "Al", "Al", "Al", "Al", "F", "F", "F", "F", "F", "F", "F", "F", "F", "F", "F", "F", "Al", "Al", "Al", "Al", "F", "F", "F", "F", "F", "F", "Sn", "Sn", "Sn", "Sn", "Sn", "Sn", "Sn", "Sn", "Sn", "Sn", "Sn", "Sn", "Sn", "Sn", "Sn", "Sn", "Sn", "Sn", "Sn", "Sn", "Sn", "Sn", "Sn", "Sn", "Sn", "Sn", "Sn", "Sn", "Sn", "Sn", "Sn", "Sn", "Sn", "Sn", "Sn", "Sn", "Sn", "Sn", "Sn", "Sn", "Sn", "Sn", "Sn", "Sn", "Sn", "Sn", "Sn", "Sn"], "positions_angstrom": [[-9.545, -3.097, 5.5], [-11.268, 1.384, 5.5], [-5.054, 2.615, 5.503], [-6.777, 7.097, 5.503], [-7.877, 0.176, 6.797], [-9.6, 4.658, 6.797], [-4.026, -1.445, 6.904], [-5.748, 3.037, 6.904], [-13.231, 5.096, 6.903], [-11.508, 0.614, 6.903], [-1.625, 1.316, 6.797], [-3.348, 5.798, 6.797], [-11.884, -1.04, 6.922], [-13.607, 3.442, 6.922], [-5.413, -0.468, 6.921], [-7.136, 4.014, 6.921], [-6.192, 1.727, 7.905], [-7.915, 6.209, 7.905], [-10.993, -3.19, 7.902], [-12.716, 1.292, 7.902], [-3.051, -0.632, 8.058], [-4.774, 3.85, 8.058], [-0.953, 2.166, 8.077], [-2.676, 6.648, 8.077], [-6.809, -0.006, 8.078], [-8.532, 4.475, 8.078], [-10.241, 0.665, 8.059], [-11.964, 5.147, 8.059], [-7.124, -1.751, 8.369], [-8.847, 2.731, 8.369], [-2.355, 3.25, 8.37], [-4.078, 7.732, 8.37], [-1.512, 0.986, 9.309], [-3.235, 5.468, 9.309], [-8.015, 0.495, 9.309], [-9.738, 4.977, 9.309], [-11.724, -1.414, 9.477], [-13.446, 3.068, 9.477], [-7.773, -2.988, 9.477], [-9.496, 1.494, 9.477], [-1.943, -0.747, 9.477], [-3.666, 3.735, 9.477], [-5.545, -0.08, 9.477], [-7.268, 4.402, 9.477], [-4.12, 2.014, 9.749], [-5.842, 6.496, 9.749], [-9.263, -2.014, 9.749], [-10.985, 2.468, 9.749], [-10.156, 0.205, 10.577], [-11.88, 4.689, 10.578], [-3.296, -0.232, 10.577], [-5.019, 4.248, 10.578], [-7.007, -2.161, 10.921], [-8.732, 2.313, 10.93], [-4.804, 0.742, 10.843], [-6.527, 5.223, 10.842], [-10.623, -1.529, 10.843], [-12.346, 2.954, 10.843], [-2.543, 3.634, 10.922], [-4.273, 8.12, 10.93], [-11.046, -3.254, 11.04], [-12.758, 1.226, 11.032], [-6.274, 1.741, 11.041], [-7.991, 6.23, 11.031], [-5.428, -0.488, 11.976], [-7.153, 3.993, 11.974], [-11.909, -1.032, 11.977], [-13.635, 3.448, 11.974], [-4.034, 1.585, 12.249], [-5.757, 6.066, 12.247], [-11.587, -4.429, 12.305], [-13.305, 0.056, 12.295], [-9.181, 6.732, 12.294], [-7.464, 2.25, 12.305], [-9.485, -1.641, 12.246], [-11.211, 2.847, 12.25], [-8.074, 0.511, 12.494], [-9.781, 4.99, 12.452], [-1.546, 0.935, 12.495], [-3.259, 5.429, 12.455], [-2.38, 3.262, 13.457], [-4.099, 7.728, 13.468], [-7.136, -1.777, 13.457], [-8.866, 2.719, 13.468], [-10.89, -3.582, 13.572], [-12.617, 0.907, 13.564], [-8.55, -0.834, 13.434], [-10.272, 3.673, 13.421], [-2.799, 1.614, 13.436], [-4.509, 6.078, 13.419], [-6.379, 2.088, 13.571], [-8.1, 6.561, 13.563], [-3.123, 0.785, 14.791], [-4.811, 5.197, 14.745], [-9.355, -0.441, 14.784], [-11.078, 4.132, 14.75], [-11.16, 6.795, 17.716], [-16.988, 4.539, 17.74], [-10.011, 3.802, 17.754], [-15.845, 1.573, 17.756], [-12.316, 9.801, 17.743], [-18.142, 7.56, 17.718], [-14.11, 5.76, 17.674], [-8.271, 8.003, 17.687], [-12.953, 2.771, 17.694], [-7.123, 5.011, 17.692], [-15.245, 8.744, 17.687], [-9.423, 10.984, 17.674], [-14.698, 7.262, 20.359], [-8.872, 9.508, 20.356], [-13.553, 4.281, 20.357], [-7.72, 6.519, 20.361], [-12.401, 1.286, 20.358], [-6.572, 3.526, 20.357], [-11.74, 8.269, 20.383], [-17.575, 6.04, 20.386], [-10.597, 5.297, 20.399], [-16.424, 3.051, 20.41], [-12.89, 11.262, 20.411], [-18.717, 9.016, 20.396], [-11.317, 7.181, 23.236], [-17.147, 4.94, 23.236], [-10.169, 4.193, 23.236], [-15.999, 1.952, 23.236], [-12.466, 10.169, 23.236], [-18.296, 7.928, 23.236], [-13.945, 5.313, 23.236], [-8.115, 7.554, 23.236], [-12.797, 2.326, 23.236], [-6.967, 4.566, 23.236], [-15.094, 8.301, 23.236], [-9.264, 10.542, 23.236], [-14.806, 7.554, 26.17], [-8.977, 9.795, 26.17], [-13.658, 4.566, 26.17], [-7.828, 6.807, 26.17], [-12.51, 1.578, 26.17], [-6.68, 3.819, 26.17], [-11.604, 7.928, 26.17], [-17.434, 5.687, 26.17], [-10.456, 4.94, 26.17], [-16.286, 2.699, 26.17], [-12.753, 10.916, 26.17], [-18.583, 8.675, 26.17]]}, "run_times": ["search of a film's placings with PET-MAD (144 atoms): 67 s on 16 vCPUs (AMD EPYC).", "r²SCAN+rVV10 relaxation of a slab, 5 runs (48 to 144 atoms): 58 to 274 s each on 16 vCPUs (AMD EPYC, Intel Xeon).", "r²SCAN+rVV10 levels of a slab (144 atoms): 77 s on 16 vCPUs (AMD EPYC)."]}